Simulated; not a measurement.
{"series": "dissociative adsorption, as the reaction changes (crystal: GaAs; face: (110); cover of the other sites: none; strain: strained by −1.5% in its plane; at two bonded surface atoms (bare Ga and bare As))", "what_changes": "the reaction", "about": "These values are gathered from the members' own records, and the series may have further members that aren't given here. A pair of members is compared in the methods that have both. The methods disagree on it if two put it in opposite orders, each by more than any stated margin, and it's otherwise too close to tell if one is within that margin. Signs are counted likewise. A percentage is null where the mean size is within the margin. Agreement between methods doesn't show that they're right.", "quantities": [{"quantity": "the barrier from the lowest earlier minimum on the surface to the saddle, in eV", "methods_and_checks": ["Plane-wave PAW DFT on slabs in the DFT code, with no zero-point terms. A learned potential proposed the structures, r²SCAN+rVV10 converged them, and any other method is a single point on those. This sort of step missed our check against measurements. Against 3 measured activation energies of hydrides' and HCl's sticking on Si(001) and Ge(001), with zero-point terms added and the lowest of our mechanisms for each, r²SCAN+rVV10 was off by 0.33 eV on average (98% of their mean size), and too low in each. On the same structures the error was 0.26 eV (77%) in HSE06-D3(BJ), 0.21 eV (62%) in rev-vdW-DF2, 0.19 eV (57%) in RPBE. An apparent activation energy of sticking is only a rough measure of the saddle's energy from the gas. RPBE has no dispersion term, so can put a state that dispersion binds, as it does a large adsorbed molecule, far too high. The methods' agreement is therefore also counted without it."], "members": [{"member": "AsH₃(g) → AsH₂* + H*", "r²SCAN+rVV10": 1.2, "HSE06-D3(BJ)": 1.27, "rev-vdW-DF2": 1.08, "RPBE": 1.11, "ωB97M-V": 1.5}, {"member": "Ga(CH₃)₃(g) → Ga(CH₃)₂* + CH₃*", "note": "A path with no barrier was found."}, {"member": "PH₃(g) → PH₂* + H*", "r²SCAN+rVV10": 1.43, "HSE06-D3(BJ)": 1.49, "rev-vdW-DF2": 1.39, "RPBE": 1.39, "ωB97M-V": 1.74}], "agreement": {"margin": 0.03, "all methods but RPBE": {"on_each_member's_sign": {"agree": 2, "disagree": 0}, "on_each_pair's_order": {"agree": 1, "disagree": 0}}, "all methods": {"on_each_member's_sign": {"agree": 2, "disagree": 0}, "on_each_pair's_order": {"agree": 1, "disagree": 0}}, "HSE06-D3(BJ) against r²SCAN+rVV10": {"on_each_member's_sign": {"agree": 2, "disagree": 0}, "on_each_pair's_order": {"agree": 1, "disagree": 0}, "mean_difference": 0.065, "mean_absolute_difference_as_percent_of_the_mean_size": 4.9, "mean_absolute_difference_in_changes_between_members_as_percent_of_their_mean_size": 4.3}, "rev-vdW-DF2 against r²SCAN+rVV10": {"on_each_member's_sign": {"agree": 2, "disagree": 0}, "on_each_pair's_order": {"agree": 1, "disagree": 0}, "mean_difference": -0.08, "mean_absolute_difference_as_percent_of_the_mean_size": 6.1, "mean_absolute_difference_in_changes_between_members_as_percent_of_their_mean_size": 34.8}, "ωB97M-V against r²SCAN+rVV10": {"on_each_member's_sign": {"agree": 2, "disagree": 0}, "on_each_pair's_order": {"agree": 1, "disagree": 0}, "mean_difference": 0.305, "mean_absolute_difference_as_percent_of_the_mean_size": 23.2, "mean_absolute_difference_in_changes_between_members_as_percent_of_their_mean_size": 4.3}, "RPBE against r²SCAN+rVV10": {"on_each_member's_sign": {"agree": 2, "disagree": 0}, "on_each_pair's_order": {"agree": 1, "disagree": 0}, "mean_difference": -0.065, "mean_absolute_difference_as_percent_of_the_mean_size": 4.9, "mean_absolute_difference_in_changes_between_members_as_percent_of_their_mean_size": 21.7}}}, {"quantity": "the largest rise on the whole way from the reactants to the products, any desorption included, in eV", "methods_and_checks": ["Plane-wave PAW DFT on slabs in the DFT code, with no zero-point terms. A learned potential proposed the structures, r²SCAN+rVV10 converged them, and any other method is a single point on those. This sort of step missed our check against measurements. Against 3 measured activation energies of hydrides' and HCl's sticking on Si(001) and Ge(001), with zero-point terms added and the lowest of our mechanisms for each, r²SCAN+rVV10 was off by 0.33 eV on average (98% of their mean size), and too low in each. On the same structures the error was 0.26 eV (77%) in HSE06-D3(BJ), 0.21 eV (62%) in rev-vdW-DF2, 0.19 eV (57%) in RPBE. An apparent activation energy of sticking is only a rough measure of the saddle's energy from the gas. RPBE has no dispersion term, so can put a state that dispersion binds, as it does a large adsorbed molecule, far too high. The methods' agreement is therefore also counted without it."], "members": [{"member": "AsH₃(g) → AsH₂* + H*", "r²SCAN+rVV10": 1.2, "HSE06-D3(BJ)": 1.27, "rev-vdW-DF2": 1.08, "RPBE": 1.11, "ωB97M-V": 1.5}, {"member": "Ga(CH₃)₃(g) → Ga(CH₃)₂* + CH₃*", "note": "A path with no barrier was found. The rise from the adsorbed complex is unknown."}, {"member": "PH₃(g) → PH₂* + H*", "r²SCAN+rVV10": 1.43, "HSE06-D3(BJ)": 1.49, "rev-vdW-DF2": 1.39, "RPBE": 1.39, "ωB97M-V": 1.74}], "agreement": {"margin": 0.03, "all methods but RPBE": {"on_each_member's_sign": {"agree": 2, "disagree": 0}, "on_each_pair's_order": {"agree": 1, "disagree": 0}}, "all methods": {"on_each_member's_sign": {"agree": 2, "disagree": 0}, "on_each_pair's_order": {"agree": 1, "disagree": 0}}, "HSE06-D3(BJ) against r²SCAN+rVV10": {"on_each_member's_sign": {"agree": 2, "disagree": 0}, "on_each_pair's_order": {"agree": 1, "disagree": 0}, "mean_difference": 0.065, "mean_absolute_difference_as_percent_of_the_mean_size": 4.9, "mean_absolute_difference_in_changes_between_members_as_percent_of_their_mean_size": 4.3}, "rev-vdW-DF2 against r²SCAN+rVV10": {"on_each_member's_sign": {"agree": 2, "disagree": 0}, "on_each_pair's_order": {"agree": 1, "disagree": 0}, "mean_difference": -0.08, "mean_absolute_difference_as_percent_of_the_mean_size": 6.1, "mean_absolute_difference_in_changes_between_members_as_percent_of_their_mean_size": 34.8}, "ωB97M-V against r²SCAN+rVV10": {"on_each_member's_sign": {"agree": 2, "disagree": 0}, "on_each_pair's_order": {"agree": 1, "disagree": 0}, "mean_difference": 0.305, "mean_absolute_difference_as_percent_of_the_mean_size": 23.2, "mean_absolute_difference_in_changes_between_members_as_percent_of_their_mean_size": 4.3}, "RPBE against r²SCAN+rVV10": {"on_each_member's_sign": {"agree": 2, "disagree": 0}, "on_each_pair's_order": {"agree": 1, "disagree": 0}, "mean_difference": -0.065, "mean_absolute_difference_as_percent_of_the_mean_size": 4.9, "mean_absolute_difference_in_changes_between_members_as_percent_of_their_mean_size": 21.7}}}, {"quantity": "the saddle's energy from the gas, in eV", "methods_and_checks": ["Plane-wave PAW DFT on slabs in the DFT code, with no zero-point terms. A learned potential proposed the structures, r²SCAN+rVV10 converged them, and any other method is a single point on those. This sort of step missed our check against measurements. Against 3 measured activation energies of hydrides' and HCl's sticking on Si(001) and Ge(001), with zero-point terms added and the lowest of our mechanisms for each, r²SCAN+rVV10 was off by 0.33 eV on average (98% of their mean size), and too low in each. On the same structures the error was 0.26 eV (77%) in HSE06-D3(BJ), 0.21 eV (62%) in rev-vdW-DF2, 0.19 eV (57%) in RPBE. An apparent activation energy of sticking is only a rough measure of the saddle's energy from the gas. RPBE has no dispersion term, so can put a state that dispersion binds, as it does a large adsorbed molecule, far too high. The methods' agreement is therefore also counted without it."], "members": [{"member": "AsH₃(g) → AsH₂* + H*", "r²SCAN+rVV10": 0.54, "HSE06-D3(BJ)": 0.44, "rev-vdW-DF2": 0.58, "RPBE": 1.08, "ωB97M-V": 0.84}, {"member": "Ga(CH₃)₃(g) → Ga(CH₃)₂* + CH₃*", "note": "A path with no barrier was found."}, {"member": "PH₃(g) → PH₂* + H*", "r²SCAN+rVV10": 0.61, "HSE06-D3(BJ)": 0.54, "rev-vdW-DF2": 0.74, "RPBE": 1.21, "ωB97M-V": 0.97}], "agreement": {"margin": 0.03, "all methods but RPBE": {"on_each_member's_sign": {"agree": 2, "disagree": 0}, "on_each_pair's_order": {"agree": 1, "disagree": 0}}, "all methods": {"on_each_member's_sign": {"agree": 2, "disagree": 0}, "on_each_pair's_order": {"agree": 1, "disagree": 0}}, "HSE06-D3(BJ) against r²SCAN+rVV10": {"on_each_member's_sign": {"agree": 2, "disagree": 0}, "on_each_pair's_order": {"agree": 1, "disagree": 0}, "mean_difference": -0.085, "mean_absolute_difference_as_percent_of_the_mean_size": 14.8, "mean_absolute_difference_in_changes_between_members_as_percent_of_their_mean_size": 42.9}, "rev-vdW-DF2 against r²SCAN+rVV10": {"on_each_member's_sign": {"agree": 2, "disagree": 0}, "on_each_pair's_order": {"agree": 1, "disagree": 0}, "mean_difference": 0.085, "mean_absolute_difference_as_percent_of_the_mean_size": 14.8, "mean_absolute_difference_in_changes_between_members_as_percent_of_their_mean_size": 128.6}, "ωB97M-V against r²SCAN+rVV10": {"on_each_member's_sign": {"agree": 2, "disagree": 0}, "on_each_pair's_order": {"agree": 1, "disagree": 0}, "mean_difference": 0.33, "mean_absolute_difference_as_percent_of_the_mean_size": 57.4, "mean_absolute_difference_in_changes_between_members_as_percent_of_their_mean_size": 85.7}, "RPBE against r²SCAN+rVV10": {"on_each_member's_sign": {"agree": 2, "disagree": 0}, "on_each_pair's_order": {"agree": 1, "disagree": 0}, "mean_difference": 0.57, "mean_absolute_difference_as_percent_of_the_mean_size": 99.1, "mean_absolute_difference_in_changes_between_members_as_percent_of_their_mean_size": 85.7}}}, {"quantity": "the adsorption energy, in eV", "methods_and_checks": ["Plane-wave PAW DFT on slabs in the DFT code, with no zero-point terms. A learned potential proposed the structures, r²SCAN+rVV10 converged them, and any other method is a single point on those. This sort of step missed our check against measurements. Against 3 measured activation energies of hydrides' and HCl's sticking on Si(001) and Ge(001), with zero-point terms added and the lowest of our mechanisms for each, r²SCAN+rVV10 was off by 0.33 eV on average (98% of their mean size), and too low in each. On the same structures the error was 0.26 eV (77%) in HSE06-D3(BJ), 0.21 eV (62%) in rev-vdW-DF2, 0.19 eV (57%) in RPBE. An apparent activation energy of sticking is only a rough measure of the saddle's energy from the gas. RPBE has no dispersion term, so can put a state that dispersion binds, as it does a large adsorbed molecule, far too high. The methods' agreement is therefore also counted without it."], "members": [{"member": "AsH₃(g) → AsH₂* + H*", "r²SCAN+rVV10": -0.65, "HSE06-D3(BJ)": -0.83, "rev-vdW-DF2": -0.5, "RPBE": -0.04, "ωB97M-V": -0.66}, {"member": "Ga(CH₃)₃(g) → Ga(CH₃)₂* + CH₃*", "r²SCAN+rVV10": -0.97, "HSE06-D3(BJ)": -1.14, "rev-vdW-DF2": -0.74, "RPBE": 0.25, "ωB97M-V": -0.96}, {"member": "PH₃(g) → PH₂* + H*", "r²SCAN+rVV10": -0.81, "HSE06-D3(BJ)": -0.95, "rev-vdW-DF2": -0.65, "RPBE": -0.18, "ωB97M-V": -0.77}], "agreement": {"margin": 0.03, "all methods but RPBE": {"on_each_member's_sign": {"agree": 3, "disagree": 0}, "on_each_pair's_order": {"agree": 3, "disagree": 0}}, "all methods": {"on_each_member's_sign": {"agree": 2, "disagree": 1}, "on_each_pair's_order": {"agree": 1, "disagree": 2}}, "HSE06-D3(BJ) against r²SCAN+rVV10": {"on_each_member's_sign": {"agree": 3, "disagree": 0}, "on_each_pair's_order": {"agree": 3, "disagree": 0}, "mean_difference": -0.163, "mean_absolute_difference_as_percent_of_the_mean_size": 20.2, "mean_absolute_difference_in_changes_between_members_as_percent_of_their_mean_size": 12.5}, "rev-vdW-DF2 against r²SCAN+rVV10": {"on_each_member's_sign": {"agree": 3, "disagree": 0}, "on_each_pair's_order": {"agree": 3, "disagree": 0}, "mean_difference": 0.18, "mean_absolute_difference_as_percent_of_the_mean_size": 22.2, "mean_absolute_difference_in_changes_between_members_as_percent_of_their_mean_size": 25.0}, "ωB97M-V against r²SCAN+rVV10": {"on_each_member's_sign": {"agree": 3, "disagree": 0}, "on_each_pair's_order": {"agree": 3, "disagree": 0}, "mean_difference": 0.0133, "mean_absolute_difference_as_percent_of_the_mean_size": 2.5, "mean_absolute_difference_in_changes_between_members_as_percent_of_their_mean_size": 15.6}, "RPBE against r²SCAN+rVV10": {"on_each_member's_sign": {"agree": 2, "disagree": 1}, "on_each_pair's_order": {"agree": 1, "disagree": 2}, "mean_difference": 0.82, "mean_absolute_difference_as_percent_of_the_mean_size": 101.2, "mean_absolute_difference_in_changes_between_members_as_percent_of_their_mean_size": 190.6}}}, {"quantity": "the reaction energy, in eV", "methods_and_checks": ["Plane-wave PAW DFT on slabs in the DFT code, with no zero-point terms. A learned potential proposed the structures, r²SCAN+rVV10 converged them, and any other method is a single point on those. This sort of step missed our check against measurements. Against 3 measured activation energies of hydrides' and HCl's sticking on Si(001) and Ge(001), with zero-point terms added and the lowest of our mechanisms for each, r²SCAN+rVV10 was off by 0.33 eV on average (98% of their mean size), and too low in each. On the same structures the error was 0.26 eV (77%) in HSE06-D3(BJ), 0.21 eV (62%) in rev-vdW-DF2, 0.19 eV (57%) in RPBE. An apparent activation energy of sticking is only a rough measure of the saddle's energy from the gas. RPBE has no dispersion term, so can put a state that dispersion binds, as it does a large adsorbed molecule, far too high. The methods' agreement is therefore also counted without it."], "members": [{"member": "AsH₃(g) → AsH₂* + H*", "r²SCAN+rVV10": -0.73, "HSE06-D3(BJ)": -0.91, "rev-vdW-DF2": -0.58, "RPBE": -0.11, "ωB97M-V": -0.75}, {"member": "Ga(CH₃)₃(g) → Ga(CH₃)₂* + CH₃*", "r²SCAN+rVV10": -1.37, "HSE06-D3(BJ)": -1.6, "rev-vdW-DF2": -1.11, "RPBE": -0.04, "ωB97M-V": -1.44}, {"member": "PH₃(g) → PH₂* + H*", "r²SCAN+rVV10": -0.51, "HSE06-D3(BJ)": -0.66, "rev-vdW-DF2": -0.36, "RPBE": 0.09, "ωB97M-V": -0.5}], "agreement": {"margin": 0.03, "all methods but RPBE": {"on_each_member's_sign": {"agree": 3, "disagree": 0}, "on_each_pair's_order": {"agree": 3, "disagree": 0}}, "all methods": {"on_each_member's_sign": {"agree": 2, "disagree": 1}, "on_each_pair's_order": {"agree": 2, "disagree": 1}}, "HSE06-D3(BJ) against r²SCAN+rVV10": {"on_each_member's_sign": {"agree": 3, "disagree": 0}, "on_each_pair's_order": {"agree": 3, "disagree": 0}, "mean_difference": -0.187, "mean_absolute_difference_as_percent_of_the_mean_size": 21.5, "mean_absolute_difference_in_changes_between_members_as_percent_of_their_mean_size": 9.3}, "rev-vdW-DF2 against r²SCAN+rVV10": {"on_each_member's_sign": {"agree": 3, "disagree": 0}, "on_each_pair's_order": {"agree": 3, "disagree": 0}, "mean_difference": 0.187, "mean_absolute_difference_as_percent_of_the_mean_size": 21.5, "mean_absolute_difference_in_changes_between_members_as_percent_of_their_mean_size": 12.8}, "ωB97M-V against r²SCAN+rVV10": {"on_each_member's_sign": {"agree": 3, "disagree": 0}, "on_each_pair's_order": {"agree": 3, "disagree": 0}, "mean_difference": -0.0267, "mean_absolute_difference_as_percent_of_the_mean_size": 3.8, "mean_absolute_difference_in_changes_between_members_as_percent_of_their_mean_size": 9.3}, "RPBE against r²SCAN+rVV10": {"on_each_member's_sign": {"agree": 2, "disagree": 1}, "on_each_pair's_order": {"agree": 2, "disagree": 1}, "mean_difference": 0.85, "mean_absolute_difference_as_percent_of_the_mean_size": 97.7, "mean_absolute_difference_in_changes_between_members_as_percent_of_their_mean_size": 84.9}}}]}